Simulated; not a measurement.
{"material": "amorphous SiO₂/largely crystalline HfO₂ with an oxide layer of 50% Tm and 50% Y", "family": "dipole layers between amorphous silica and largely crystalline hafnia", "design": {"dopant": "Y", "codopant": "Tm", "share": 50}, "added_cations_1e14_per_cm2": {"Tm": 3.63, "Y": 3.63}, "method": "Learned potentials made this structure. NEP89 quenched the two films, and PET-MAD relaxed them, and then, with every mass set to 25 u, melted the middle of the stack at 5000 K, held it at 3200 K for 4.5 ps, cooled it to 1400 K in 9 ps and then to 100 K, and relaxed it. r²SCAN in our DFT code at 500 eV (PAW, Γ point, dipole correction) then relaxed it for up to 12 steps, towards 0.12 eV/Å. Atoms tagged 0 stayed where the potentials put them, and those tagged 2 moved as one body. The undoped stacks' and crystalline oxides' values were calculated beforehand in our DFT code, with the same PAW files. A threshold shift is the vacuum step of a blank, which is the same stack with a layer of HfO₂, less this stack's. The learned potential is poor for open 4f shells, so it melted Lu in place of Tm, and only the DFT relaxation tells the two apart. There Tm is trivalent, with its 4f electrons held in the core, so their levels are left out of the gap.", "check_against_measurements": "This method missed its check: for six elements, differences between mean shifts were 0.32 V off, where 0.25 was allowed and predicting no change gives 0.44. That supports a large change's direction, and not its size. The other quantities are unchecked. No measured shift was compared for Tm. Measured with Y alone, in other stacks: −0.14 V for 0.1 nm of its oxide, and −0.22 V for 0.7 nm (Zheng et al., IEEE Transactions on Electron Devices, 2022).", "limits": "There is no silicon channel, gate metal or fixed charge, and the layer was put at the interface by hand. The potentials have no explicit long-range electrostatics. PET-MAD's energies favour large dipoles more than r²SCAN's do, so it probably exaggerates differences between layers. The slab's free faces can set its gap. The melt's height is fixed by an assumed volume for each oxide, which the added thickness mostly repeats.", "note": "This is one small glass. Its step scatters from glass to glass by 0.6 to 1.2 V, depending on the layer, so only the mean of many is a prediction. A state's shares are as our DFT code divides it among the atoms, and another division would give other shares.", "caution": "Some of these results are doubtful; see the notes after them.", "zero_of_the_shifts": "The blank only adds HfO₂ to HfO₂, which should shift nothing, yet its vacuum step lies 0.26 ± 0.05 V from that of the stack with no layer, for an unknown cause. So the zero of these shifts is unsure by about that much, and those from the blank were mostly more negative than the measured ones.", "threshold_shift_of_all_cells_V": {"mean": -0.305, "standard_error": 0.077, "cells": 127, "mean_from_the_stack_with_no_layer": -0.043}, "r2SCAN": {"vacuum_step_hafnia_less_silica_eV": -1.274, "slab_gap_eV": 4.45, "highest_filled_state_shares": {"O": 0.95, "Si": 0.0, "Hf": 0.04, "Y": 0.0, "Tm": 0.0}, "lowest_empty_state_shares": {"O": 0.56, "Si": 0.01, "Hf": 0.28, "Y": 0.09, "Tm": 0.06}, "threshold_shift_V": 0.478, "largest_force_left_eV_per_angstrom": 0.494, "dopants": {"Tm": {"effective_coordination_number": 5.9, "oxygen_bond_angstrom": 2.262, "share_of_its_oxygens_on_Si": 0.33, "share_of_its_oxygens_on_Hf": 0.71}, "Y": {"effective_coordination_number": 5.21, "oxygen_bond_angstrom": 2.249, "share_of_its_oxygens_on_Si": 0.33, "share_of_its_oxygens_on_Hf": 0.75}}, "Si_O_Si_bridges": 44, "oxygens_on_one_Si": 9, "O_O_bonds": 0}, "structure_from_the_learned_potentials": {"cell_angstrom": [10.5, 10.5, 29.0], "elements": "O Si O O Si O O O Si O O O Si Si O O Si O O Si Si Si O O O O O O O Si Si O O Si O Si Si O Si O O O O O O O Si O O Si O Si O Si O Si O O O Si O O O Si O O Si Si O O O O O O Hf O O Hf O Hf O Hf O O Hf O O O O O O Hf O O Hf Hf O O Hf O Hf O O O O O O Hf Hf Hf O Hf O Hf Hf O Hf O O O O Hf O O O Hf Hf O O Hf O O O Hf O O Hf O O O Hf O O O Y O Y O O Tm O O Tm Tm O O O Y Tm Y O O O O", "tags": "11101001111001111000000001101101110011010000100011111010011010010000101122212222121121212211212111112211211111222112112211221221122212111222122111111111111111111111", "positions_angstrom": [[3.215, 7.183, 12.309], [9.141, 3.584, 13.578], [5.973, 6.159, 9.154], [5.727, 4.44, 7.327], [2.768, 5.787, 13.039], [9.86, 3.636, 5.927], [4.069, 10.345, 7.666], [7.26, 6.636, 12.818], [3.694, 2.998, 12.927], [6.848, 3.763, 9.64], [5.478, 4.505, 15.224], [3.89, 1.062, 5.323], [5.192, 7.603, 6.111], [6.764, 2.034, 12.82], [0.72, 5.178, 10.174], [3.213, 5.734, 9.131], [1.648, 6.194, 9.279], [2.062, 2.992, 5.676], [9.553, 6.292, 6.085], [6.739, 4.906, 8.484], [4.602, 10.347, 6.12], [10.162, 10.208, 6.553], [0.714, 2.523, 7.863], [4.682, 3.587, 5.239], [3.867, 2.398, 7.582], [10.363, 0.293, 15.699], [9.634, 6.636, 11.856], [0.279, 1.008, 5.756], [5.838, 1.414, 9.091], [8.552, 8.712, 9.374], [3.622, 2.554, 5.962], [1.687, 7.575, 10.152], [5.18, 2.321, 12.86], [8.232, 7.542, 11.928], [6.201, 0.14, 6.288], [4.479, 6.776, 8.955], [2.963, 8.173, 10.992], [8.741, 2.009, 9.186], [4.22, 1.172, 8.607], [3.193, 1.16, 9.836], [7.399, 4.626, 5.351], [4.439, 8.884, 5.413], [8.222, 4.952, 7.798], [5.248, 6.187, 5.316], [2.729, 9.719, 11.267], [1.017, 6.368, 7.792], [5.783, 4.693, 5.734], [9.318, 7.638, 8.42], [7.522, 3.351, 13.37], [0.063, 5.328, 11.65], [0.668, 1.363, 10.264], [2.078, 0.772, 11.102], [2.964, 3.04, 14.39], [8.778, 4.847, 6.251], [2.263, 5.274, 17.669], [7.301, 9.563, 6.79], [8.658, 9.953, 6.012], [8.708, 8.746, 12.947], [9.426, 9.632, 10.324], [10.303, 7.266, 7.176], [7.312, 1.684, 11.289], [10.142, 0.188, 8.107], [4.367, 7.405, 7.481], [7.165, 2.174, 9.701], [7.586, 9.566, 8.393], [0.325, 8.695, 6.522], [10.347, 1.604, 8.874], [0.586, 2.57, 6.248], [9.711, 4.034, 12.098], [6.732, 8.081, 6.388], [7.408, 0.76, 13.622], [4.294, 7.929, 10.08], [8.798, 9.66, 21.747], [5.298, 6.937, 21.946], [1.799, 8.411, 23.332], [7.408, 8.291, 19.085], [3.54, 2.015, 23.756], [0.045, 0.574, 22.226], [5.291, 4.407, 21.749], [0.045, 5.823, 22.233], [3.799, 3.161, 19.674], [5.3, 8.41, 23.336], [7.769, 2.097, 16.243], [9.182, 4.737, 14.728], [7.046, 0.573, 22.233], [8.957, 2.894, 18.779], [7.044, 2.012, 23.761], [6.978, 5.495, 20.165], [0.048, 9.706, 23.699], [1.796, 6.936, 21.944], [7.199, 6.594, 15.544], [8.896, 9.506, 19.661], [1.795, 1.687, 21.94], [2.623, 8.143, 16.804], [8.792, 3.159, 23.337], [7.528, 7.817, 17.102], [6.463, 3.497, 18.312], [8.274, 5.732, 17.753], [4.226, 9.398, 16.178], [7.066, 0.334, 20.086], [1.793, 3.158, 23.333], [7.051, 9.706, 23.709], [1.814, 0.133, 18.013], [4.942, 0.354, 17.818], [3.548, 7.267, 23.756], [3.481, 0.337, 20.136], [2.679, 1.964, 12.174], [5.284, 4.521, 19.514], [8.281, 0.408, 15.458], [3.294, 1.586, 18.49], [0.045, 2.012, 23.757], [3.546, 5.823, 22.231], [8.797, 6.937, 21.945], [3.698, 4.346, 16.054], [1.914, 4.44, 19.534], [8.795, 1.69, 21.944], [0.921, 8.964, 15.94], [0.096, 5.314, 19.977], [3.55, 9.709, 23.707], [0.049, 7.264, 23.76], [0.031, 0.412, 20.096], [8.723, 4.733, 19.417], [5.303, 9.657, 21.751], [5.296, 1.686, 21.947], [0.67, 7.863, 14.457], [8.799, 8.41, 23.334], [7.045, 5.822, 22.234], [6.997, 9.61, 16.18], [9.377, 8.157, 16.33], [3.545, 0.573, 22.23], [7.036, 4.455, 23.71], [1.802, 9.658, 21.746], [2.518, 10.246, 15.286], [5.292, 3.161, 23.335], [8.731, 0.098, 17.966], [3.284, 8.271, 19.56], [1.69, 9.494, 19.687], [8.787, 4.409, 21.752], [7.05, 7.263, 23.761], [1.793, 4.408, 21.75], [3.503, 6.882, 18.136], [0.038, 4.455, 23.706], [3.541, 4.458, 23.707], [3.544, 5.725, 20.016], [9.356, 0.244, 12.043], [3.709, 4.556, 12.394], [5.54, 6.542, 14.11], [4.874, 8.467, 14.691], [9.864, 2.172, 13.918], [7.047, 1.504, 18.262], [3.652, 2.592, 16.842], [5.154, 8.054, 17.57], [9.248, 6.964, 14.464], [1.454, 1.324, 14.204], [3.228, 5.852, 14.582], [1.223, 5.442, 12.783], [0.062, 8.437, 19.269], [5.314, 9.372, 19.53], [7.348, 4.398, 16.266], [10.428, 1.442, 18.05], [7.666, 7.856, 10.461], [0.952, 0.339, 12.444], [4.812, 5.381, 17.674], [1.496, 2.717, 18.729]]}, "structure_after_r2SCAN": {"cell_angstrom": [10.5, 10.5, 29.0], "elements": "O Si O O Si O O O Si O O O Si Si O O Si O O Si Si Si O O O O O O O Si Si O O Si O Si Si O Si O O O O O O O Si O O Si O Si O Si O Si O O O Si O O O Si O O Si Si O O O O O O Hf O O Hf O Hf O Hf O O Hf O O O O O O Hf O O Hf Hf O O Hf O Hf O O O O O O Hf Hf Hf O Hf O Hf Hf O Hf O O O O Hf O O O Hf Hf O O Hf O O O Hf O O Hf O O O Hf O O O Y O Y O O Tm O O Tm Tm O O O Y Tm Y O O O O", "tags": "11101001111001111000000001101101110011010000100011111010011010010000101122212222121121212211212111112211211111222112112211221221122212111222122111111111111111111111", "positions_angstrom": [[3.168, 7.211, 12.253], [9.095, 3.729, 13.443], [5.974, 6.157, 9.156], [5.727, 4.44, 7.327], [2.787, 5.801, 12.972], [9.86, 3.636, 5.927], [4.069, 10.345, 7.666], [7.464, 6.681, 12.816], [3.742, 3.045, 12.827], [6.838, 3.756, 9.629], [5.545, 4.418, 15.203], [3.89, 1.062, 5.323], [5.192, 7.603, 6.111], [6.783, 2.037, 12.78], [0.759, 5.236, 10.158], [3.225, 5.735, 9.137], [1.674, 6.233, 9.258], [2.062, 2.992, 5.676], [9.553, 6.292, 6.085], [6.739, 4.906, 8.484], [4.602, 10.347, 6.12], [10.162, 10.208, 6.553], [0.714, 2.523, 7.863], [4.682, 3.587, 5.239], [3.867, 2.398, 7.582], [10.29, 0.529, 15.55], [9.824, 6.883, 11.762], [0.279, 1.008, 5.756], [5.832, 1.408, 9.089], [8.565, 8.727, 9.368], [3.622, 2.554, 5.962], [1.721, 7.651, 10.061], [5.187, 2.296, 12.785], [8.36, 7.643, 11.896], [6.201, 0.14, 6.288], [4.479, 6.776, 8.955], [2.977, 8.214, 10.944], [8.74, 2.014, 9.158], [4.22, 1.172, 8.607], [3.17, 1.167, 9.807], [7.399, 4.626, 5.351], [4.439, 8.884, 5.413], [8.222, 4.952, 7.798], [5.248, 6.187, 5.316], [2.788, 9.756, 11.253], [1.017, 6.368, 7.792], [5.783, 4.693, 5.734], [9.318, 7.638, 8.42], [7.493, 3.396, 13.278], [0.084, 5.473, 11.608], [0.658, 1.382, 10.261], [2.088, 0.795, 11.075], [3.022, 3.108, 14.287], [8.778, 4.847, 6.251], [2.103, 5.376, 17.502], [7.301, 9.563, 6.79], [8.658, 9.953, 6.012], [8.74, 8.86, 12.928], [9.437, 9.655, 10.313], [10.303, 7.266, 7.176], [7.336, 1.685, 11.257], [10.142, 0.188, 8.107], [4.367, 7.405, 7.481], [7.165, 2.171, 9.68], [7.586, 9.566, 8.393], [0.325, 8.695, 6.522], [10.347, 1.604, 8.874], [0.586, 2.57, 6.248], [9.532, 4.332, 11.987], [6.732, 8.081, 6.388], [7.42, 0.769, 13.578], [4.323, 7.941, 10.07], [8.527, 9.827, 21.545], [5.028, 7.105, 21.744], [1.528, 8.579, 23.13], [7.152, 8.465, 18.945], [3.27, 2.183, 23.554], [-0.226, 0.742, 22.024], [5.021, 4.575, 21.548], [-0.226, 5.991, 22.031], [3.478, 3.273, 19.503], [5.03, 8.578, 23.135], [7.768, 2.074, 16.103], [9.141, 4.777, 14.688], [6.776, 0.741, 22.031], [8.952, 3.565, 18.1], [6.774, 2.18, 23.559], [6.705, 5.639, 19.96], [-0.222, 9.874, 23.497], [1.526, 7.104, 21.742], [7.106, 6.531, 15.471], [8.613, 9.724, 19.458], [1.524, 1.855, 21.738], [2.61, 8.332, 16.662], [8.522, 3.327, 23.135], [7.106, 7.85, 16.995], [6.261, 3.421, 18.232], [8.11, 6.121, 17.668], [4.298, 9.458, 15.961], [6.762, 0.499, 19.832], [1.522, 3.326, 23.131], [6.781, 9.874, 23.507], [1.47, 0.219, 17.76], [4.526, 0.336, 17.747], [3.277, 7.434, 23.554], [3.145, 0.471, 19.956], [2.67, 2.06, 12.089], [5.087, 4.539, 19.345], [8.135, 0.202, 15.435], [2.964, 1.68, 18.321], [-0.226, 2.18, 23.555], [3.276, 5.991, 22.029], [8.527, 7.105, 21.743], [3.758, 4.373, 15.953], [1.698, 4.54, 19.335], [8.524, 1.858, 21.742], [1.072, 9.37, 15.867], [-0.072, 5.563, 19.835], [3.28, 9.877, 23.506], [-0.221, 7.432, 23.558], [-0.252, 0.61, 19.877], [8.57, 5.066, 19.268], [5.033, 9.825, 21.549], [5.026, 1.854, 21.745], [0.514, 7.923, 14.771], [8.529, 8.578, 23.132], [6.775, 5.99, 22.032], [6.373, 10.029, 16.234], [8.626, 8.726, 15.95], [3.275, 0.741, 22.028], [6.765, 4.623, 23.509], [1.532, 9.826, 21.544], [2.578, 10.398, 15.053], [5.022, 3.329, 23.134], [8.459, 0.255, 17.762], [2.969, 8.383, 19.362], [1.385, 9.628, 19.493], [8.516, 4.577, 21.551], [6.779, 7.431, 23.56], [1.522, 4.576, 21.548], [3.304, 6.958, 17.975], [-0.233, 4.623, 23.505], [3.271, 4.626, 23.506], [3.318, 5.832, 19.836], [9.394, 0.328, 12.009], [3.79, 4.613, 12.311], [5.62, 6.38, 13.942], [4.947, 8.278, 14.621], [9.957, 2.372, 13.572], [6.492, 1.36, 17.798], [3.663, 2.611, 16.743], [5.01, 8.086, 17.462], [9.102, 7.108, 14.506], [1.416, 1.548, 14.058], [3.281, 5.854, 14.506], [1.249, 5.413, 12.748], [-0.249, 8.613, 19.04], [5.023, 9.429, 19.411], [7.488, 4.347, 16.281], [10.058, 1.724, 17.699], [7.681, 7.884, 10.461], [1.006, 0.362, 12.403], [4.683, 5.47, 17.555], [1.234, 2.84, 18.441]]}, "notes_on_the_results": {"known_limit": "Where our DFT code holds a lanthanide's 4f shell in the core, it uses pslibrary's PAW files with an added f projector. That projector was set by agreement with VASP, so a repeat in VASP isn't wholly independent. "}, "run_times": ["melt and quench of 2 cells with the learned potential PET-MAD, 64 runs (164 atoms): 2,358 to 5,002 s each on 4 vCPUs (AMD EPYC, Intel Xeon).", "r²SCAN relaxation in our DFT code, 128 runs (164 atoms): 153 to 1,364 s each on 16 vCPUs (AMD EPYC, Intel Xeon).", "HSE06 single point in our DFT code, 4 runs (164 atoms): 832 to 1,126 s each on 16 vCPUs (AMD EPYC, Intel Xeon)."]}